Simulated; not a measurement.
{"formula": "C18H15FN2O2", "space_group": "P-1", "property": "Bader charges", "method": {"name": "r²SCAN+rVV10, with Bader's analysis of the density", "program": "our DFT code", "known_error": "In our tests on over 100 crystals, our DFT code's and VASP's mean charges of an element differed by 0.01 e in the median, and by about 0.3 e at most, in perchlorates, where our DFT code's match a calculation with all the electrons."}, "notes": ["Sites are numbered by element in the order of the structure's list, and are given only where an element's atoms differ by 0.05 e or more.", "A Bader charge is not an oxidation state: in a salt it's usually smaller, and in an alloy it also counts how the atoms share the space.", "Our own script averages the atoms' charges, and gives any maximum of the density on a bond between two like atoms of a non-metal or metalloid to those atoms.", "The remaining notes are on the crystal's structure and ground state.", "In a crystal of molecules, the gap in r²SCAN+rVV10 was typically 35 to 45% narrower than by G₀W₀ in our tests."], "values": {"mean_charges_e": {"C": 0.19, "H": 0.07, "O": -1.19, "N": -0.75, "F": -0.7}, "charges_of_unlike_sites_e": {"C1": -0.02, "C2": -0.02, "C3": -0.04, "C4": 0.43, "C5": 1.66, "C6": 0.42, "C7": 0.37, "C8": 0.0, "C9": 0.0, "C10": 0.0, "C11": 0.5, "C12": -0.04, "C13": 0.43, "C14": 0.0, "C15": -0.05, "C16": -0.03, "C17": -0.05, "C18": -0.05, "H1": 0.07, "H2": 0.09, "H3": 0.08, "H4": 0.06, "H5": 0.04, "H6": 0.1, "H7": 0.08, "H8": 0.1, "H9": 0.06, "H10": 0.08, "H11": 0.08, "H12": 0.06, "H13": 0.08, "H14": 0.04, "H15": 0.03, "O1": -1.14, "O2": -1.23, "N1": -0.83, "N2": -0.67}, "mean_basin_volumes_Å3": {"C": 10.0, "H": 6.5, "O": 15.7, "N": 12.6, "F": 16.4}}, "structure": {"cell": {"a": 7.548, "b": 9.326, "c": 10.817, "alpha": 106.42, "beta": 91.85, "gamma": 101.17}, "sites": [["C", "2i", 0.0256, 0.2444, 0.2301], ["C", "2i", 0.0546, 0.7378, 0.6539], ["C", "2i", 0.0772, 0.8432, 0.8856], ["C", "2i", 0.0818, 0.8828, 0.3385], ["C", "2i", 0.1594, 0.644, 0.2541], ["C", "2i", 0.2078, 0.5404, 0.1377], ["C", "2i", 0.2216, 0.3191, 0.229], ["C", "2i", 0.2355, 0.8053, 0.6525], ["C", "2i", 0.2335, 0.5601, 0.0171], ["C", "2i", 0.2588, 0.9102, 0.8864], ["C", "2i", 0.2829, 0.4262, 0.9443], ["C", "2i", 0.295, 0.4744, 0.7304], ["C", "2i", 0.3339, 0.8878, 0.7691], ["C", "2i", 0.3229, 0.3839, 0.8094], ["C", "2i", 0.3277, 0.4315, 0.6009], ["C", "2i", 0.387, 0.2506, 0.7564], ["C", "2i", 0.3878, 0.2969, 0.5481], ["C", "2i", 0.4181, 0.2073, 0.6268], ["H", "2i", 0.0256, 0.1716, 0.6145], ["H", "2i", 0.0218, 0.3311, 0.437], ["H", "2i", 0.0157, 0.857, 0.9765], ["H", "2i", 0.0354, 0.9648, 0.2981], ["H", "2i", 0.2003, 0.9391, 0.4079], ["H", "2i", 0.22, 0.6595, 0.9888], ["H", "2i", 0.2735, 0.3994, 0.3232], ["H", "2i", 0.2975, 0.7895, 0.5621], ["H", "2i", 0.2446, 0.5777, 0.7697], ["H", "2i", 0.3058, 0.2342, 0.2027], ["H", "2i", 0.3395, 0.9786, 0.9756], ["H", "2i", 0.3041, 0.5031, 0.5411], ["H", "2i", 0.4126, 0.183, 0.8186], ["H", "2i", 0.4111, 0.2624, 0.4465], ["H", "2i", 0.4676, 0.1032, 0.5875], ["O", "2i", 0.1302, 0.7715, 0.2303], ["O", "2i", 0.1473, 0.6202, 0.3586], ["N", "2i", 0.2441, 0.4012, 0.1327], ["N", "2i", 0.2882, 0.3303, 0.0163], ["F", "2i", 0.5124, 0.9495, 0.7688]], "relaxed_in": "r²SCAN+rVV10", "starting_structure": "a measured one from the Crystallography Open Database"}, "ground_state": {"method": "r²SCAN+rVV10", "program": "our DFT code", "energy_above_hull_meV_per_atom": 245, "magnetic_order": "none"}, "notes_on_the_results": {"notes": ["The remaining notes are on the crystal's structure and ground state.", "Its volume ends 8% smaller than in the measured structure from which it began. The calculation leaves out thermal and zero-point expansion."]}, "run_times": {"this_property": ["Our DFT code, r²SCAN+rVV10 single point with Bader charges (76 atoms, 60 k-points): 50 s on 16 vCPUs (Intel Xeon)."]}}